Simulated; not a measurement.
{"formula": "Sr3La2PuN6", "space_group": "C2/m", "property": "Bader charges", "method": {"name": "r²SCAN, with Bader's analysis of the density", "program": "our DFT code", "known_error": "In our tests on over 100 crystals, our DFT code's and VASP's mean charges of an element differed by 0.01 e in the median, and by about 0.3 e at most, in perchlorates, where our DFT code's match a calculation with all the electrons."}, "notes": ["Sites are numbered by element in the order of the structure's list, and are given only where an element's atoms differ by 0.05 e or more.", "A Bader charge is not an oxidation state: in a salt it's usually smaller, and in an alloy it also counts how the atoms share the space.", "Our own script averages the atoms' charges, and gives any maximum of the density on a bond between two like atoms of a non-metal or metalloid to those atoms.", "The values leave out spin–orbit coupling.", "The remaining notes are on the crystal's structure and ground state.", "A partly filled 5f shell has several states in r²SCAN, and a calculation can end in one that is up to 0.1 eV per atom above the lowest, with another gap and another ranking of the magnetic orders.", "r²SCAN puts the filled 5f levels of plutonium too high and the empty ones too low, so the real gap may be much wider than r²SCAN's.", "r²SCAN can choose the wrong magnetic order, or give one to a crystal that really has none."], "caution": "The crystal's structure or ground state is in some doubt; see the notes after the results.", "structure": {"cell": {"a": 6.395, "b": 11.016, "c": 6.38, "beta": 109.52}, "sites": [["Sr", "2a", 0, 0, 0], ["Sr", "4g", 0, 0.341, 0], ["La", "4h", 0, 0.1638, 0.5], ["Pu", "2d", 0, 0.5, 0.5], ["N", "4i", 0.2604, 0, 0.7183], ["N", "8j", 0.2101, 0.3583, 0.7042]], "relaxed_in": "r²SCAN", "starting_structure": "a calculated one from the Alexandria database"}, "values": {"mean_charges_e": {"Sr": 1.43, "La": 1.82, "Pu": 2.14, "N": -1.68}, "charges_of_unlike_sites_e": {"N1": -1.75, "N2": -1.64}, "mean_basin_volumes_Å3": {"Sr": 18.1, "La": 19.9, "Pu": 15.5, "N": 17.0}}, "ground_state": {"method": "r²SCAN", "program": "our DFT code", "energy_above_hull_meV_per_atom": 0, "magnetic_order": "ferromagnetic", "kind_of_order_is_decided_in_this_method": false}, "notes_on_the_results": {"notes": ["The remaining notes are on the crystal's structure and ground state.", "The ground state's moments on plutonium are the spins alone, without the orbital moments that spin–orbit coupling brings. The real moments on plutonium, and their order, may be quite different, or they may vanish.", "The magnetic order is undecided, since the lowest states are too close to rank with confidence.", "The gap depends on the order: in r²SCAN and on the same k-points, another state, with opposed spins and no net moment, has a gap that is 0.25 eV wider."]}, "run_times": {"this_property": ["Our DFT code, r²SCAN single point with Bader charges (12 atoms, 192 k-points, spin-polarised): 37 s on 16 vCPUs (Intel Xeon)."]}}